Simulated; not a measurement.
{"material": "amorphous Ga₀.₈La₀.₂O₁.₀₉N₀.₂₇ on GaN", "family": "amorphous insulators on GaN and silicon carbide", "design": {"channel": "GaN", "host": "Ga", "guest": "La", "share": 0.2, "nitrogen": 0.2}, "what": "one periodic stack of amorphous Ga₀.₈La₀.₂O₁.₀₉N₀.₂₇ and GaN(0001), with two interfaces", "formula": "Ga164La11H18N137O66", "method": "Quenched from the melt with the learned potential PET-MAD, and partly relaxed in r²SCAN with the channel's inner planes held. The barriers use this stack's line-up, HSE06 edges for the channel, and dielectric-dependent PBE0 edges for the vibrating glass. The channel is two mirrored halves, whose backs are capped with hydrogen and face each other across a gap.", "check_against_measurements": {"summary": "Barriers for holes were compared with 18 photoemission values from three groups, mostly of simple oxides on GaN. A change of insulator within one group's values was 0.63 eV off, against 1.03 eV for predicting no change, but among the metal oxides alone it was hardly better than predicting no change. Barriers for electrons failed the same check (1.6 eV off, no better than no change), and oxynitrides, the interface's own dipole and the other properties are unchecked.", "properties": {"barrier for holes": {"bar": "missed, with an error in a change of 0.63 eV, where 0.5 was allowed and predicting no change gives 1.03", "least_change_taken_as_resolved": "0.65 eV"}}, "failed": {"barrier for electrons": "an error in a change of 1.63 eV, against a bar of 0.50 and 1.60 for predicting no change"}}, "known_limit": "Against 12 measured cases on GaN and SiC, ten of this method's conduction edges were within about 0.8 eV, as often high as low. MgO's was about 3 eV too low, and that of an oxide of Al and Ti 1.5 eV too high. So a change in the barrier for electrons between insulators was no better than predicting none.", "caveats": ["By our own rule, a cell is partly crystallised if its cations' strongest Bragg peak is over half a perfect crystal's. Glassy ones have 0.15 to 0.4 of it, and some lie between.", "The hybrid's gaps of these glasses can miss those of real films by about 2 eV either way. Silica's is 9.9 eV against a measured 8.9 (Afanas'ev and Stesmans, 2000), and MgO's barriers on GaN are 2.3 eV for holes and 0.1 for electrons, against a measured 1.2 and 2.8 (Supardan and colleagues, 2019)."], "against_photoemission": "This very pair wasn't compared. In the check's Ga₂O₃ on GaN, the insulator's conduction edge over the channel's valence edge is 0.38 eV below one group's measured value, and the barrier for holes is within 0.1 eV of one group's measured value. Nitrogen moves the valence edge, and this design may miss by another amount.", "quench_ps": 13.8, "partly_crystallised": false, "strongest_bragg_peak_of_the_cations": 0.192, "barriers_ev": {"electrons": 0.39, "holes": 0.44}, "r2scan_gap_at_one_k_point_ev": 2.177, "largest_force_left_ev_angstrom": 0.129, "structure_from_learned_potential": {"lattice_angstrom": [[9.567, 5.524, 0.0], [-9.567, 5.524, 0.0], [0.0, 0.0, 48.405]], "sites_fractional": [["Ga", 0.0032, 0.5052, 0.5789], ["Ga", 0.1693, 0.8376, 0.5765], ["Ga", 0.0014, 1.0, 0.5769], ["Ga", 0.1628, 0.3356, 0.5777], ["Ga", 0.3332, 0.6684, 0.5787], ["Ga", 0.3314, 0.1695, 0.5789], ["Ga", 0.4934, 0.5015, 0.5824], ["Ga", 0.6712, 0.8443, 0.5818], ["Ga", 0.501, 0.0065, 0.5794], ["Ga", 0.6732, 0.3404, 0.5809], ["Ga", 0.832, 0.6721, 0.5802], ["Ga", 0.832, 0.1722, 0.5789], ["N", 0.1692, 0.6695, 0.5654], ["N", 0.335, 0.0063, 0.5652], ["N", 0.1663, 0.1704, 0.5653], ["N", 0.3322, 0.5016, 0.5662], ["N", 0.502, 0.8369, 0.5671], ["N", 0.503, 0.3394, 0.5686], ["N", 0.661, 0.6704, 0.5686], ["N", 0.8347, 0.0047, 0.5665], ["N", 0.6661, 0.1733, 0.5658], ["N", 0.8348, 0.5054, 0.5667], ["N", 0.999, 0.833, 0.5648], ["N", 0.9982, 0.3374, 0.5656], ["Ga", 0.1669, 0.6665, 0.5254], ["Ga", 0.3342, 0.0012, 0.5254], ["Ga", 0.1669, 0.1671, 0.5253], ["Ga", 0.334, 0.5003, 0.5259], ["Ga", 0.5008, 0.834, 0.5264], ["Ga", 0.5011, 0.3347, 0.5269], ["Ga", 0.6655, 0.6672, 0.5272], ["Ga", 0.8327, 0.0001, 0.526], ["Ga", 0.6664, 0.1678, 0.5259], ["Ga", 0.8333, 0.5005, 0.5263], ["Ga", 0.9993, 0.8325, 0.5252], ["Ga", 0.9994, 0.3338, 0.5256], ["N", 0.0, 0.5, 0.5128], ["N", 0.1667, 0.8333, 0.5128], ["N", 0.0, 0.0, 0.5128], ["N", 0.1667, 0.3333, 0.5128], ["N", 0.3333, 0.6667, 0.5128], ["N", 0.3333, 0.1667, 0.5128], ["N", 0.5, 0.5, 0.5128], ["N", 0.6667, 0.8333, 0.5128], ["N", 0.5, 0.0, 0.5128], ["N", 0.6667, 0.3333, 0.5128], ["N", 0.8333, 0.6667, 0.5128], ["N", 0.8333, 0.1667, 0.5128], ["Ga", 0.0, 0.5, 0.4723], ["Ga", 0.1667, 0.8333, 0.4723], ["Ga", 0.0, 0.0, 0.4723], ["Ga", 0.1667, 0.3333, 0.4723], ["Ga", 0.3333, 0.6667, 0.4723], ["Ga", 0.3333, 0.1667, 0.4723], ["Ga", 0.5, 0.5, 0.4723], ["Ga", 0.6667, 0.8333, 0.4723], ["Ga", 0.5, 0.0, 0.4723], ["Ga", 0.6667, 0.3333, 0.4723], ["Ga", 0.8333, 0.6667, 0.4723], ["Ga", 0.8333, 0.1667, 0.4723], ["N", 0.1667, 0.6667, 0.4591], ["N", 0.3333, 1.0, 0.4591], ["N", 0.1667, 0.1667, 0.4591], ["N", 0.3333, 0.5, 0.4591], ["N", 0.5, 0.8333, 0.4591], ["N", 0.5, 0.3333, 0.4591], ["N", 0.6667, 0.6667, 0.4591], ["N", 0.8333, 1.0, 0.4591], ["N", 0.6667, 0.1667, 0.4591], ["N", 0.8333, 0.5, 0.4591], ["N", 0.0, 0.8333, 0.4591], ["N", 1.0, 0.3333, 0.4591], ["Ga", 0.1667, 0.6667, 0.4187], ["Ga", 0.3333, 1.0, 0.4187], ["Ga", 0.1667, 0.1667, 0.4187], ["Ga", 0.3333, 0.5, 0.4187], ["Ga", 0.5, 0.8333, 0.4187], ["Ga", 0.5, 0.3333, 0.4187], ["Ga", 0.6667, 0.6667, 0.4187], ["Ga", 0.8333, 1.0, 0.4187], ["Ga", 0.6667, 0.1667, 0.4187], ["Ga", 0.8333, 0.5, 0.4187], ["Ga", 0.0, 0.8333, 0.4187], ["Ga", 1.0, 0.3333, 0.4187], ["N", 0.0, 0.5, 0.4055], ["N", 0.1667, 0.8333, 0.4055], ["N", 0.0, 0.0, 0.4055], ["N", 0.1667, 0.3333, 0.4055], ["N", 0.3333, 0.6667, 0.4055], ["N", 0.3333, 0.1667, 0.4055], ["N", 0.5, 0.5, 0.4055], ["N", 0.6667, 0.8333, 0.4055], ["N", 0.5, 0.0, 0.4055], ["N", 0.6667, 0.3333, 0.4055], ["N", 0.8333, 0.6667, 0.4055], ["N", 0.8333, 0.1667, 0.4055], ["Ga", 0.0, 0.5, 0.365], ["Ga", 0.1667, 0.8333, 0.365], ["Ga", 0.0, 0.0, 0.365], ["Ga", 0.1667, 0.3333, 0.365], ["Ga", 0.3333, 0.6667, 0.365], ["Ga", 0.3333, 0.1667, 0.365], ["Ga", 0.5, 0.5, 0.365], ["Ga", 0.6667, 0.8333, 0.365], ["Ga", 0.5, 0.0, 0.365], ["Ga", 0.6667, 0.3333, 0.365], ["Ga", 0.8333, 0.6667, 0.365], ["Ga", 0.8333, 0.1667, 0.365], ["N", 0.1667, 0.6667, 0.3518], ["N", 0.3333, 1.0, 0.3518], ["N", 0.1667, 0.1667, 0.3518], ["N", 0.3333, 0.5, 0.3518], ["N", 0.5, 0.8333, 0.3518], ["N", 0.5, 0.3333, 0.3518], ["N", 0.6667, 0.6667, 0.3518], ["N", 0.8333, 1.0, 0.3518], ["N", 0.6667, 0.1667, 0.3518], ["N", 0.8333, 0.5, 0.3518], ["N", 0.0, 0.8333, 0.3518], ["N", 1.0, 0.3333, 0.3518], ["H", 0.3333, 1.0, 0.3307], ["H", 0.1667, 0.1667, 0.3307], ["H", 0.3333, 0.5, 0.3307], ["H", 0.5, 0.8333, 0.3307], ["H", 0.6667, 0.6667, 0.3307], ["H", 0.6667, 0.1667, 0.3307], ["H", 0.8333, 0.5, 0.3307], ["H", 0.0, 0.8333, 0.3307], ["H", 1.0, 0.3333, 0.3307], ["Ga", 0.0093, 0.4963, 0.9973], ["Ga", 0.1737, 0.8318, 0.9992], ["Ga", 0.0036, 0.9966, 0.0011], ["Ga", 0.1728, 0.3329, 0.9999], ["Ga", 0.3401, 0.6669, 0.9994], ["Ga", 0.3377, 0.163, 0.9986], ["Ga", 0.5045, 0.4979, 0.0012], ["Ga", 0.675, 0.8333, 0.0016], ["Ga", 0.5053, 0.9951, 0.0018], ["Ga", 0.6713, 0.3313, 0.0028], ["Ga", 0.843, 0.6633, 0.0013], ["Ga", 0.8386, 0.1653, 0.9985], ["N", 0.1726, 0.6652, 0.0124], ["N", 0.3376, 0.9961, 0.0132], ["N", 0.1722, 0.1651, 0.0126], ["N", 0.3388, 0.5007, 0.0133], ["N", 0.5058, 0.8297, 0.0137], ["N", 0.5025, 0.3313, 0.0135], ["N", 0.6737, 0.6644, 0.0134], ["N", 0.8384, 0.9991, 0.0138], ["N", 0.671, 0.1631, 0.0136], ["N", 0.8416, 0.4964, 0.0135], ["N", 0.0077, 0.8314, 0.0136], ["N", 0.0057, 0.3319, 0.0129], ["Ga", 0.1669, 0.6662, 0.053], ["Ga", 0.3332, 0.9993, 0.0535], ["Ga", 0.1678, 0.1668, 0.0532], ["Ga", 0.3336, 0.5002, 0.0536], ["Ga", 0.5002, 0.8324, 0.054], ["Ga", 0.4996, 0.3327, 0.0538], ["Ga", 0.6676, 0.6664, 0.0539], ["Ga", 0.8342, 0.0006, 0.0538], ["Ga", 0.6678, 0.1659, 0.0539], ["Ga", 0.8354, 0.4998, 0.0537], ["Ga", 0.0014, 0.8333, 0.0538], ["Ga", 0.0005, 0.3336, 0.053], ["N", 0.0, 0.5, 0.0669], ["N", 0.1667, 0.8333, 0.0669], ["N", 0.0, 0.0, 0.0669], ["N", 0.1667, 0.3333, 0.0669], ["N", 0.3333, 0.6667, 0.0669], ["N", 0.3333, 0.1667, 0.0669], ["N", 0.5, 0.5, 0.0669], ["N", 0.6667, 0.8333, 0.0669], ["N", 0.5, 0.0, 0.0669], ["N", 0.6667, 0.3333, 0.0669], ["N", 0.8333, 0.6667, 0.0669], ["N", 0.8333, 0.1667, 0.0669], ["Ga", 0.0, 0.5, 0.1073], ["Ga", 0.1667, 0.8333, 0.1073], ["Ga", 0.0, 0.0, 0.1073], ["Ga", 0.1667, 0.3333, 0.1073], ["Ga", 0.3333, 0.6667, 0.1073], ["Ga", 0.3333, 0.1667, 0.1073], ["Ga", 0.5, 0.5, 0.1073], ["Ga", 0.6667, 0.8333, 0.1073], ["Ga", 0.5, 0.0, 0.1073], ["Ga", 0.6667, 0.3333, 0.1073], ["Ga", 0.8333, 0.6667, 0.1073], ["Ga", 0.8333, 0.1667, 0.1073], ["N", 0.1667, 0.6667, 0.1205], ["N", 0.3333, 1.0, 0.1205], ["N", 0.1667, 0.1667, 0.1205], ["N", 0.3333, 0.5, 0.1205], ["N", 0.5, 0.8333, 0.1205], ["N", 0.5, 0.3333, 0.1205], ["N", 0.6667, 0.6667, 0.1205], ["N", 0.8333, 1.0, 0.1205], ["N", 0.6667, 0.1667, 0.1205], ["N", 0.8333, 0.5, 0.1205], ["N", 0.0, 0.8333, 0.1205], ["N", 1.0, 0.3333, 0.1205], ["Ga", 0.1667, 0.6667, 0.161], ["Ga", 0.3333, 1.0, 0.161], ["Ga", 0.1667, 0.1667, 0.161], ["Ga", 0.3333, 0.5, 0.161], ["Ga", 0.5, 0.8333, 0.161], ["Ga", 0.5, 0.3333, 0.161], ["Ga", 0.6667, 0.6667, 0.161], ["Ga", 0.8333, 1.0, 0.161], ["Ga", 0.6667, 0.1667, 0.161], ["Ga", 0.8333, 0.5, 0.161], ["Ga", 0.0, 0.8333, 0.161], ["Ga", 1.0, 0.3333, 0.161], ["N", 0.0, 0.5, 0.1742], ["N", 0.1667, 0.8333, 0.1742], ["N", 0.0, 0.0, 0.1742], ["N", 0.1667, 0.3333, 0.1742], ["N", 0.3333, 0.6667, 0.1742], ["N", 0.3333, 0.1667, 0.1742], ["N", 0.5, 0.5, 0.1742], ["N", 0.6667, 0.8333, 0.1742], ["N", 0.5, 0.0, 0.1742], ["N", 0.6667, 0.3333, 0.1742], ["N", 0.8333, 0.6667, 0.1742], ["N", 0.8333, 0.1667, 0.1742], ["Ga", 0.0, 0.5, 0.2146], ["Ga", 0.1667, 0.8333, 0.2146], ["Ga", 0.0, 0.0, 0.2146], ["Ga", 0.1667, 0.3333, 0.2146], ["Ga", 0.3333, 0.6667, 0.2146], ["Ga", 0.3333, 0.1667, 0.2146], ["Ga", 0.5, 0.5, 0.2146], ["Ga", 0.6667, 0.8333, 0.2146], ["Ga", 0.5, 0.0, 0.2146], ["Ga", 0.6667, 0.3333, 0.2146], ["Ga", 0.8333, 0.6667, 0.2146], ["Ga", 0.8333, 0.1667, 0.2146], ["N", 0.1667, 0.6667, 0.2278], ["N", 0.3333, 1.0, 0.2278], ["N", 0.1667, 0.1667, 0.2278], ["N", 0.3333, 0.5, 0.2278], ["N", 0.5, 0.8333, 0.2278], ["N", 0.5, 0.3333, 0.2278], ["N", 0.6667, 0.6667, 0.2278], ["N", 0.8333, 1.0, 0.2278], ["N", 0.6667, 0.1667, 0.2278], ["N", 0.8333, 0.5, 0.2278], ["N", 0.0, 0.8333, 0.2278], ["N", 1.0, 0.3333, 0.2278], ["H", 0.3333, 1.0, 0.2489], ["H", 0.1667, 0.1667, 0.2489], ["H", 0.3333, 0.5, 0.2489], ["H", 0.5, 0.8333, 0.2489], ["H", 0.6667, 0.6667, 0.2489], ["H", 0.6667, 0.1667, 0.2489], ["H", 0.8333, 0.5, 0.2489], ["H", 0.0, 0.8333, 0.2489], ["H", 1.0, 0.3333, 0.2489], ["Ga", 0.0577, 0.8348, 0.806], ["Ga", 0.1246, 0.9546, 0.7484], ["O", 0.6657, 0.8168, 0.9625], ["Ga", 0.5237, 0.1586, 0.9512], ["Ga", 0.0179, 0.8325, 0.6326], ["O", 0.1857, 0.5477, 0.8406], ["O", 0.5741, 0.442, 0.6674], ["O", 0.7962, 0.4415, 0.9124], ["O", 0.6765, 0.8772, 0.6218], ["Ga", 0.6906, 0.9244, 0.8028], ["N", 0.3484, 0.6748, 0.9586], ["La", 0.754, 0.1899, 0.7155], ["O", 0.2009, 0.3449, 0.9619], ["N", 0.7343, 0.0808, 0.8272], ["O", 0.4452, 0.9174, 0.8626], ["Ga", 0.0862, 0.8113, 0.6878], ["Ga", 0.3527, 0.3482, 0.8912], ["O", 0.709, 0.3889, 0.7524], ["Ga", 0.8735, 0.1222, 0.8582], ["Ga", 0.3965, 0.9945, 0.7184], ["Ga", 0.8237, 0.7977, 0.7233], ["O", 0.4804, 0.8807, 0.7162], ["O", 0.3439, 0.4938, 0.909], ["O", 0.3326, 0.3077, 0.7203], ["O", 0.1643, 0.8186, 0.9589], ["O", 0.2057, 0.1735, 0.901], ["O", 0.08, 0.3156, 0.7156], ["N", 0.5493, 0.389, 0.8844], ["O", 0.0905, 0.1098, 0.753], ["La", 0.9301, 0.5573, 0.7531], ["Ga", 0.5994, 0.3597, 0.7844], ["O", 0.308, 0.1651, 0.6174], ["O", 0.2403, 0.816, 0.7059], ["Ga", 0.598, 0.6315, 0.7715], ["La", 0.3948, 0.6847, 0.8709], ["La", 0.2564, 0.3921, 0.7552], ["N", 0.131, 0.3186, 0.8037], ["Ga", 0.0896, 0.4706, 0.8051], ["Ga", 0.9004, 0.0662, 0.7567], ["O", 0.0177, 0.3057, 0.8672], ["Ga", 0.1757, 0.6584, 0.9449], ["O", 0.4707, 0.1656, 0.656], ["O", 0.004, 0.9782, 0.9632], ["O", 0.8115, 0.1798, 0.616], ["Ga", 0.0021, 0.8266, 0.9465], ["O", 0.0153, 0.5258, 0.6172], ["O", 0.1586, 0.9695, 0.6605], ["N", 0.4948, 0.0066, 0.6181], ["Ga", 0.8641, 0.5367, 0.6335], ["N", 0.6398, 0.4685, 0.82], ["O", 0.2322, 0.8509, 0.8165], ["Ga", 0.8115, 0.0616, 0.642], ["N", 0.8375, 0.683, 0.6191], ["O", 0.8539, 0.5644, 0.8647], ["O", 0.1691, 0.5749, 0.7728], ["O", 0.5102, 0.5168, 0.9617], ["Ga", 0.3591, 0.7531, 0.6864], ["O", 0.2685, 0.2977, 0.6589], ["O", 0.8823, 0.9905, 0.7918], ["Ga", 0.1316, 0.1621, 0.6329], ["O", 0.1515, 0.328, 0.6159], ["La", 0.328, 0.818, 0.7768], ["N", 0.0197, 0.882, 0.7155], ["Ga", 0.8282, 0.5153, 0.8273], ["Ga", 0.7099, 0.5696, 0.8854], ["Ga", 0.1754, 0.3592, 0.8425], ["O", 0.5564, 0.819, 0.9087], ["O", 0.5142, 0.1323, 0.9142], ["O", 0.0202, 0.0913, 0.8449], ["Ga", 0.6382, 0.2886, 0.8953], ["O", 0.2033, 0.688, 0.9054], ["Ga", 0.6965, 0.6682, 0.8268], ["N", 0.6036, 0.729, 0.8047], ["O", 0.3235, 0.8356, 0.6552], ["N", 0.7826, 0.9484, 0.7286], ["O", 0.1774, 0.8432, 0.6146], ["O", 0.5399, 0.1689, 0.7131], ["La", 0.5669, 0.4144, 0.7153], ["O", 0.5973, 0.2014, 0.7962], ["Ga", 0.5939, 0.8496, 0.7399], ["O", 0.5196, 0.9905, 0.9625], ["O", 0.3294, 0.6597, 0.6178], ["La", 0.6584, 0.6699, 0.654], ["Ga", 0.5829, 0.0875, 0.848], ["Ga", 0.0751, 0.4471, 0.6941], ["Ga", 0.6338, 0.1732, 0.6377], ["Ga", 0.0543, 0.123, 0.8075], ["O", 0.3111, 0.9981, 0.7508], ["N", 0.0066, 0.6771, 0.6594], ["O", 0.7139, 0.6657, 0.6983], ["O", 0.7159, 0.1193, 0.6663], ["O", 0.166, 0.9563, 0.8635], ["N", 0.9021, 0.4315, 0.8049], ["Ga", 0.0563, 0.0235, 0.8801], ["Ga", 0.2789, 0.0214, 0.8332], ["O", 0.4555, 0.4842, 0.6218], ["O", 0.8569, 0.1575, 0.9618], ["N", 0.3493, 0.3978, 0.8538], ["N", 0.8426, 0.6561, 0.9612], ["O", 0.5768, 0.9297, 0.7735], ["Ga", 0.4835, 0.8407, 0.6338], ["Ga", 0.3285, 0.001, 0.6379], ["O", 0.887, 0.7106, 0.8186], ["O", 0.0488, 0.8851, 0.911], ["O", 0.6713, 0.7007, 0.8642], ["O", 0.4497, 0.1612, 0.8437], ["Ga", 0.4924, 0.3559, 0.845], ["Ga", 0.5224, 0.8367, 0.9459], ["Ga", 0.2843, 0.472, 0.6394], ["O", 0.922, 0.4412, 0.7092], ["O", 0.7645, 0.6703, 0.7539], ["Ga", 0.8385, 0.4819, 0.9492], ["O", 0.7207, 0.2314, 0.8698], ["O", 0.6766, 0.3252, 0.9641], ["O", 0.4816, 0.6592, 0.7469], ["Ga", 0.6821, 0.6633, 0.9505], ["O", 0.0684, 0.7929, 0.7699], ["O", 0.852, 0.2052, 0.7632], ["Ga", 0.4387, 0.3113, 0.6451], ["Ga", 0.7255, 0.8398, 0.8951], ["La", 0.2829, 0.9458, 0.9022], ["O", 0.0151, 0.9915, 0.6149], ["La", 0.0134, 0.1578, 0.9354], ["Ga", 0.7772, 0.2306, 0.797], ["La", 0.9959, 0.4896, 0.8833], ["O", 0.4894, 0.4314, 0.7697], ["O", 0.3628, 0.1482, 0.9619], ["O", 0.7299, 0.6929, 0.9137], ["O", 0.7023, 0.3579, 0.6211], ["Ga", 0.1601, 0.6636, 0.6413], ["La", 0.1292, 0.1454, 0.6979], ["N", 0.8768, 0.0156, 0.8904], ["N", 0.0125, 0.5016, 0.9575], ["Ga", 0.3447, 0.5043, 0.9467], ["N", 0.2137, 0.5553, 0.6686], ["O", 0.507, 0.7585, 0.666], ["O", 0.1601, 0.0333, 0.8055], ["O", 0.9762, 0.105, 0.6587]]}, "structure_after_r2scan": {"lattice_angstrom": [[9.567, 5.524, 0.0], [-9.567, 5.524, 0.0], [0.0, 0.0, 48.405]], "sites_fractional": [["Ga", 0.0006, 0.5049, 0.5792], ["Ga", 0.1663, 0.8368, 0.5768], ["Ga", 0.9989, 0.9999, 0.5771], ["Ga", 0.1605, 0.3352, 0.5779], ["Ga", 0.3306, 0.6678, 0.5789], ["Ga", 0.3286, 0.169, 0.5792], ["Ga", 0.4903, 0.5005, 0.5826], ["Ga", 0.6683, 0.844, 0.5821], ["Ga", 0.4983, 0.0058, 0.5796], ["Ga", 0.6707, 0.3396, 0.5812], ["Ga", 0.829, 0.6718, 0.5804], ["Ga", 0.8297, 0.1718, 0.579], ["N", 0.1671, 0.6694, 0.5655], ["N", 0.3323, 0.0058, 0.5654], ["N", 0.1643, 0.1702, 0.5653], ["N", 0.3298, 0.5011, 0.5663], ["N", 0.4995, 0.8366, 0.5672], ["N", 0.5005, 0.3386, 0.5687], ["N", 0.658, 0.6699, 0.5686], ["N", 0.8321, 0.0041, 0.5665], ["N", 0.6636, 0.1727, 0.5659], ["N", 0.8324, 0.5049, 0.5668], ["N", 0.9967, 0.833, 0.5649], ["N", 0.9961, 0.3374, 0.5657], ["Ga", 0.1668, 0.6665, 0.5255], ["Ga", 0.3339, 0.0012, 0.5256], ["Ga", 0.1667, 0.1671, 0.5255], ["Ga", 0.3337, 0.5003, 0.5261], ["Ga", 0.5006, 0.8339, 0.5266], ["Ga", 0.5009, 0.3347, 0.5271], ["Ga", 0.6649, 0.6672, 0.5273], ["Ga", 0.8324, 0.0001, 0.5261], ["Ga", 0.6661, 0.1679, 0.5261], ["Ga", 0.833, 0.5005, 0.5264], ["Ga", 0.9991, 0.8326, 0.5253], ["Ga", 0.9992, 0.3338, 0.5257], ["N", 0.0, 0.5, 0.5128], ["N", 0.1667, 0.8333, 0.5128], ["N", 0.0, 0.0, 0.5128], ["N", 0.1667, 0.3333, 0.5128], ["N", 0.3333, 0.6667, 0.5128], ["N", 0.3333, 0.1667, 0.5128], ["N", 0.5, 0.5, 0.5128], ["N", 0.6667, 0.8333, 0.5128], ["N", 0.5, 0.0, 0.5128], ["N", 0.6667, 0.3333, 0.5128], ["N", 0.8333, 0.6667, 0.5128], ["N", 0.8333, 0.1667, 0.5128], ["Ga", 0.0, 0.5, 0.4723], ["Ga", 0.1667, 0.8333, 0.4723], ["Ga", 0.0, 0.0, 0.4723], ["Ga", 0.1667, 0.3333, 0.4723], ["Ga", 0.3333, 0.6667, 0.4723], ["Ga", 0.3333, 0.1667, 0.4723], ["Ga", 0.5, 0.5, 0.4723], ["Ga", 0.6667, 0.8333, 0.4723], ["Ga", 0.5, 0.0, 0.4723], ["Ga", 0.6667, 0.3333, 0.4723], ["Ga", 0.8333, 0.6667, 0.4723], ["Ga", 0.8333, 0.1667, 0.4723], ["N", 0.1667, 0.6667, 0.4591], ["N", 0.3333, 1.0, 0.4591], ["N", 0.1667, 0.1667, 0.4591], ["N", 0.3333, 0.5, 0.4591], ["N", 0.5, 0.8333, 0.4591], ["N", 0.5, 0.3333, 0.4591], ["N", 0.6667, 0.6667, 0.4591], ["N", 0.8333, 1.0, 0.4591], ["N", 0.6667, 0.1667, 0.4591], ["N", 0.8333, 0.5, 0.4591], ["N", 0.0, 0.8333, 0.4591], ["N", 1.0, 0.3333, 0.4591], ["Ga", 0.1667, 0.6667, 0.4187], ["Ga", 0.3333, 1.0, 0.4187], ["Ga", 0.1667, 0.1667, 0.4187], ["Ga", 0.3333, 0.5, 0.4187], ["Ga", 0.5, 0.8333, 0.4187], ["Ga", 0.5, 0.3333, 0.4187], ["Ga", 0.6667, 0.6667, 0.4187], ["Ga", 0.8333, 1.0, 0.4187], ["Ga", 0.6667, 0.1667, 0.4187], ["Ga", 0.8333, 0.5, 0.4187], ["Ga", 0.0, 0.8333, 0.4187], ["Ga", 1.0, 0.3333, 0.4187], ["N", 0.0, 0.5, 0.4055], ["N", 0.1667, 0.8333, 0.4055], ["N", 0.0, 0.0, 0.4055], ["N", 0.1667, 0.3333, 0.4055], ["N", 0.3333, 0.6667, 0.4055], ["N", 0.3333, 0.1667, 0.4055], ["N", 0.5, 0.5, 0.4055], ["N", 0.6667, 0.8333, 0.4055], ["N", 0.5, 0.0, 0.4055], ["N", 0.6667, 0.3333, 0.4055], ["N", 0.8333, 0.6667, 0.4055], ["N", 0.8333, 0.1667, 0.4055], ["Ga", 0.0, 0.5, 0.365], ["Ga", 0.1667, 0.8333, 0.365], ["Ga", 0.0, 0.0, 0.365], ["Ga", 0.1667, 0.3333, 0.365], ["Ga", 0.3333, 0.6667, 0.365], ["Ga", 0.3333, 0.1667, 0.365], ["Ga", 0.5, 0.5, 0.365], ["Ga", 0.6667, 0.8333, 0.365], ["Ga", 0.5, 0.0, 0.365], ["Ga", 0.6667, 0.3333, 0.365], ["Ga", 0.8333, 0.6667, 0.365], ["Ga", 0.8333, 0.1667, 0.365], ["N", 0.1667, 0.6667, 0.3518], ["N", 0.3333, 1.0, 0.3518], ["N", 0.1667, 0.1667, 0.3518], ["N", 0.3333, 0.5, 0.3518], ["N", 0.5, 0.8333, 0.3518], ["N", 0.5, 0.3333, 0.3518], ["N", 0.6667, 0.6667, 0.3518], ["N", 0.8333, 1.0, 0.3518], ["N", 0.6667, 0.1667, 0.3518], ["N", 0.8333, 0.5, 0.3518], ["N", 0.0, 0.8333, 0.3518], ["N", 1.0, 0.3333, 0.3518], ["H", 0.3333, 1.0, 0.3307], ["H", 0.1667, 0.1667, 0.3307], ["H", 0.3333, 0.5, 0.3307], ["H", 0.5, 0.8333, 0.3307], ["H", 0.6667, 0.6667, 0.3307], ["H", 0.6667, 0.1667, 0.3307], ["H", 0.8333, 0.5, 0.3307], ["H", 0.0, 0.8333, 0.3307], ["H", 1.0, 0.3333, 0.3307], ["Ga", 0.0051, 0.4948, 0.9974], ["Ga", 0.1704, 0.8309, 0.9992], ["Ga", 0.0009, 0.9961, 0.0006], ["Ga", 0.1691, 0.331, 0.0], ["Ga", 0.3363, 0.6655, 0.9995], ["Ga", 0.335, 0.1622, 0.9989], ["Ga", 0.5011, 0.4963, 0.0011], ["Ga", 0.6719, 0.8322, 0.0013], ["Ga", 0.5024, 0.9937, 0.0016], ["Ga", 0.6678, 0.3294, 0.0026], ["Ga", 0.8395, 0.6619, 0.0009], ["Ga", 0.8352, 0.164, 0.9986], ["N", 0.1694, 0.6642, 0.0126], ["N", 0.3351, 0.9948, 0.0133], ["N", 0.1693, 0.1637, 0.0127], ["N", 0.3359, 0.4992, 0.0133], ["N", 0.5032, 0.8285, 0.0137], ["N", 0.5003, 0.3308, 0.0137], ["N", 0.6708, 0.6634, 0.0133], ["N", 0.8358, 0.9977, 0.0137], ["N", 0.6681, 0.1618, 0.0137], ["N", 0.8382, 0.4952, 0.0135], ["N", 0.0046, 0.8305, 0.0134], ["N", 0.0026, 0.3306, 0.013], ["Ga", 0.1665, 0.6661, 0.053], ["Ga", 0.333, 0.9991, 0.0535], ["Ga", 0.1673, 0.1666, 0.0532], ["Ga", 0.3332, 0.5, 0.0536], ["Ga", 0.5, 0.8324, 0.0539], ["Ga", 0.4995, 0.3328, 0.0538], ["Ga", 0.6673, 0.6663, 0.0537], ["Ga", 0.8339, 0.0004, 0.0536], ["Ga", 0.6674, 0.1657, 0.0538], ["Ga", 0.8349, 0.4997, 0.0536], ["Ga", 0.0011, 0.8333, 0.0536], ["Ga", 0.0002, 0.3334, 0.053], ["N", 0.0, 0.5, 0.0669], ["N", 0.1667, 0.8333, 0.0669], ["N", 0.0, 0.0, 0.0669], ["N", 0.1667, 0.3333, 0.0669], ["N", 0.3333, 0.6667, 0.0669], ["N", 0.3333, 0.1667, 0.0669], ["N", 0.5, 0.5, 0.0669], ["N", 0.6667, 0.8333, 0.0669], ["N", 0.5, 0.0, 0.0669], ["N", 0.6667, 0.3333, 0.0669], ["N", 0.8333, 0.6667, 0.0669], ["N", 0.8333, 0.1667, 0.0669], ["Ga", 0.0, 0.5, 0.1073], ["Ga", 0.1667, 0.8333, 0.1073], ["Ga", 0.0, 0.0, 0.1073], ["Ga", 0.1667, 0.3333, 0.1073], ["Ga", 0.3333, 0.6667, 0.1073], ["Ga", 0.3333, 0.1667, 0.1073], ["Ga", 0.5, 0.5, 0.1073], ["Ga", 0.6667, 0.8333, 0.1073], ["Ga", 0.5, 0.0, 0.1073], ["Ga", 0.6667, 0.3333, 0.1073], ["Ga", 0.8333, 0.6667, 0.1073], ["Ga", 0.8333, 0.1667, 0.1073], ["N", 0.1667, 0.6667, 0.1205], ["N", 0.3333, 1.0, 0.1205], ["N", 0.1667, 0.1667, 0.1205], ["N", 0.3333, 0.5, 0.1205], ["N", 0.5, 0.8333, 0.1205], ["N", 0.5, 0.3333, 0.1205], ["N", 0.6667, 0.6667, 0.1205], ["N", 0.8333, 1.0, 0.1205], ["N", 0.6667, 0.1667, 0.1205], ["N", 0.8333, 0.5, 0.1205], ["N", 0.0, 0.8333, 0.1205], ["N", 1.0, 0.3333, 0.1205], ["Ga", 0.1667, 0.6667, 0.161], ["Ga", 0.3333, 1.0, 0.161], ["Ga", 0.1667, 0.1667, 0.161], ["Ga", 0.3333, 0.5, 0.161], ["Ga", 0.5, 0.8333, 0.161], ["Ga", 0.5, 0.3333, 0.161], ["Ga", 0.6667, 0.6667, 0.161], ["Ga", 0.8333, 1.0, 0.161], ["Ga", 0.6667, 0.1667, 0.161], ["Ga", 0.8333, 0.5, 0.161], ["Ga", 0.0, 0.8333, 0.161], ["Ga", 1.0, 0.3333, 0.161], ["N", 0.0, 0.5, 0.1742], ["N", 0.1667, 0.8333, 0.1742], ["N", 0.0, 0.0, 0.1742], ["N", 0.1667, 0.3333, 0.1742], ["N", 0.3333, 0.6667, 0.1742], ["N", 0.3333, 0.1667, 0.1742], ["N", 0.5, 0.5, 0.1742], ["N", 0.6667, 0.8333, 0.1742], ["N", 0.5, 0.0, 0.1742], ["N", 0.6667, 0.3333, 0.1742], ["N", 0.8333, 0.6667, 0.1742], ["N", 0.8333, 0.1667, 0.1742], ["Ga", 0.0, 0.5, 0.2146], ["Ga", 0.1667, 0.8333, 0.2146], ["Ga", 0.0, 0.0, 0.2146], ["Ga", 0.1667, 0.3333, 0.2146], ["Ga", 0.3333, 0.6667, 0.2146], ["Ga", 0.3333, 0.1667, 0.2146], ["Ga", 0.5, 0.5, 0.2146], ["Ga", 0.6667, 0.8333, 0.2146], ["Ga", 0.5, 0.0, 0.2146], ["Ga", 0.6667, 0.3333, 0.2146], ["Ga", 0.8333, 0.6667, 0.2146], ["Ga", 0.8333, 0.1667, 0.2146], ["N", 0.1667, 0.6667, 0.2278], ["N", 0.3333, 1.0, 0.2278], ["N", 0.1667, 0.1667, 0.2278], ["N", 0.3333, 0.5, 0.2278], ["N", 0.5, 0.8333, 0.2278], ["N", 0.5, 0.3333, 0.2278], ["N", 0.6667, 0.6667, 0.2278], ["N", 0.8333, 1.0, 0.2278], ["N", 0.6667, 0.1667, 0.2278], ["N", 0.8333, 0.5, 0.2278], ["N", 0.0, 0.8333, 0.2278], ["N", 1.0, 0.3333, 0.2278], ["H", 0.3333, 1.0, 0.2489], ["H", 0.1667, 0.1667, 0.2489], ["H", 0.3333, 0.5, 0.2489], ["H", 0.5, 0.8333, 0.2489], ["H", 0.6667, 0.6667, 0.2489], ["H", 0.6667, 0.1667, 0.2489], ["H", 0.8333, 0.5, 0.2489], ["H", 0.0, 0.8333, 0.2489], ["H", 1.0, 0.3333, 0.2489], ["Ga", 0.0359, 0.8243, 0.8055], ["Ga", 0.1104, 0.9507, 0.7486], ["O", 0.6577, 0.813, 0.9623], ["Ga", 0.5155, 0.1545, 0.951], ["Ga", 0.012, 0.8316, 0.6328], ["O", 0.1656, 0.5363, 0.8422], ["O", 0.5654, 0.4389, 0.6682], ["O", 0.7858, 0.4281, 0.9126], ["O", 0.6704, 0.8761, 0.6218], ["Ga", 0.6741, 0.9146, 0.8029], ["N", 0.3407, 0.6716, 0.9589], ["La", 0.7387, 0.1876, 0.7165], ["O", 0.1909, 0.3418, 0.962], ["N", 0.719, 0.0703, 0.8276], ["O", 0.428, 0.9044, 0.8612], ["Ga", 0.0756, 0.8093, 0.6881], ["Ga", 0.3388, 0.342, 0.8917], ["O", 0.6921, 0.3758, 0.7532], ["Ga", 0.8553, 0.1186, 0.8594], ["Ga", 0.3827, 0.9895, 0.7185], ["Ga", 0.8134, 0.7952, 0.7234], ["O", 0.4682, 0.8769, 0.7166], ["O", 0.3309, 0.4881, 0.9096], ["O", 0.322, 0.3105, 0.7205], ["O", 0.1575, 0.8169, 0.9594], ["O", 0.1895, 0.1676, 0.901], ["O", 0.0655, 0.312, 0.7162], ["N", 0.5329, 0.3792, 0.885], ["O", 0.0758, 0.106, 0.7531], ["La", 0.9131, 0.5467, 0.7544], ["Ga", 0.5806, 0.3466, 0.7851], ["O", 0.3034, 0.1639, 0.6175], ["O", 0.2285, 0.8116, 0.7058], ["Ga", 0.583, 0.6229, 0.7712], ["La", 0.3787, 0.6698, 0.8704], ["La", 0.2422, 0.3868, 0.7565], ["N", 0.1153, 0.3122, 0.8045], ["Ga", 0.0751, 0.4631, 0.8065], ["Ga", 0.8847, 0.0587, 0.757], ["O", 0.9974, 0.3002, 0.8705], ["Ga", 0.1689, 0.6573, 0.945], ["O", 0.4638, 0.1633, 0.656], ["O", 0.9966, 0.979, 0.9626], ["O", 0.8076, 0.1789, 0.6159], ["Ga", 0.9968, 0.8268, 0.9466], ["O", 0.0102, 0.5261, 0.6173], ["O", 0.1508, 0.9679, 0.6605], ["N", 0.4886, 0.0051, 0.6183], ["Ga", 0.8586, 0.536, 0.6338], ["N", 0.6204, 0.4552, 0.8206], ["O", 0.2098, 0.8398, 0.8163], ["Ga", 0.8064, 0.0631, 0.6423], ["N", 0.8327, 0.682, 0.6191], ["O", 0.8337, 0.5552, 0.8651], ["O", 0.1541, 0.5692, 0.774], ["O", 0.5029, 0.514, 0.9618], ["Ga", 0.3504, 0.7503, 0.6867], ["O", 0.2622, 0.2966, 0.6591], ["O", 0.8662, 0.9814, 0.7923], ["Ga", 0.1261, 0.1606, 0.6333], ["O", 0.1468, 0.3265, 0.616], ["La", 0.3107, 0.8123, 0.7768], ["N", 0.0089, 0.8826, 0.7152], ["Ga", 0.8089, 0.5029, 0.8278], ["Ga", 0.6891, 0.5612, 0.885], ["Ga", 0.1506, 0.3358, 0.8444], ["O", 0.5417, 0.812, 0.9086], ["O", 0.5012, 0.1245, 0.9141], ["O", 0.0217, 0.1111, 0.846], ["Ga", 0.6263, 0.2811, 0.8952], ["O", 0.1947, 0.6867, 0.9058], ["Ga", 0.6757, 0.6538, 0.8266], ["N", 0.5888, 0.7192, 0.8042], ["O", 0.3168, 0.834, 0.6555], ["N", 0.767, 0.9395, 0.7295], ["O", 0.1711, 0.8425, 0.6148], ["O", 0.5255, 0.1645, 0.7133], ["La", 0.5579, 0.4191, 0.7166], ["O", 0.5806, 0.1897, 0.7975], ["Ga", 0.5785, 0.8411, 0.7402], ["O", 0.5124, 0.9868, 0.9625], ["O", 0.3253, 0.6586, 0.6179], ["La", 0.6491, 0.6664, 0.654], ["Ga", 0.5642, 0.0771, 0.847], ["Ga", 0.0635, 0.4446, 0.6945], ["Ga", 0.6256, 0.1718, 0.6382], ["Ga", 0.0363, 0.1168, 0.8075], ["O", 0.2961, 0.994, 0.7508], ["N", 0.9996, 0.6745, 0.6598], ["O", 0.7072, 0.6661, 0.6976], ["O", 0.7094, 0.1192, 0.6664], ["O", 0.1442, 0.9463, 0.8628], ["N", 0.8854, 0.4206, 0.8056], ["Ga", 0.0415, 0.017, 0.8803], ["Ga", 0.2578, 0.0112, 0.8326], ["O", 0.4494, 0.4814, 0.6218], ["O", 0.8476, 0.1557, 0.9618], ["N", 0.3328, 0.3917, 0.8543], ["N", 0.8363, 0.654, 0.9609], ["O", 0.5576, 0.9176, 0.7739], ["Ga", 0.4769, 0.8391, 0.6342], ["Ga", 0.3213, 0.9987, 0.6381], ["O", 0.8667, 0.6976, 0.8184], ["O", 0.04, 0.8788, 0.9108], ["O", 0.6489, 0.6903, 0.8638], ["O", 0.4271, 0.149, 0.8443], ["Ga", 0.4723, 0.3441, 0.8457], ["Ga", 0.5132, 0.8321, 0.9457], ["Ga", 0.2769, 0.4696, 0.6398], ["O", 0.9099, 0.4382, 0.7098], ["O", 0.7466, 0.6564, 0.7526], ["Ga", 0.831, 0.4777, 0.9489], ["O", 0.7004, 0.2196, 0.8689], ["O", 0.6693, 0.322, 0.9641], ["O", 0.4683, 0.6479, 0.7458], ["Ga", 0.6752, 0.6599, 0.9503], ["O", 0.0487, 0.786, 0.7693], ["O", 0.833, 0.1948, 0.7638], ["Ga", 0.4318, 0.309, 0.6456], ["Ga", 0.7087, 0.8309, 0.8946], ["La", 0.2728, 0.9397, 0.9001], ["O", 0.0107, 0.9914, 0.615], ["La", 0.0024, 0.1599, 0.9344], ["Ga", 0.7614, 0.2205, 0.7979], ["La", 0.9874, 0.4937, 0.8832], ["O", 0.4738, 0.4223, 0.7703], ["O", 0.3585, 0.1499, 0.9623], ["O", 0.7153, 0.6854, 0.9134], ["O", 0.6969, 0.3564, 0.6212], ["Ga", 0.1532, 0.6616, 0.6419], ["La", 0.1198, 0.1462, 0.6986], ["N", 0.8618, 0.0051, 0.8899], ["N", 0.0059, 0.5002, 0.9578], ["Ga", 0.3365, 0.5014, 0.9471], ["N", 0.2044, 0.5523, 0.6689], ["O", 0.4995, 0.7563, 0.6664], ["O", 0.1382, 0.0231, 0.8056], ["O", 0.9712, 0.1072, 0.6588]]}, "definitions": "The barrier for holes is the channel's valence edge less the insulator's, and that for electrons is the insulator's conduction edge less the channel's. By our own rule, the glass's valence edge passes over one filled level for every 20 anions, which in oxides usually puts it 0.2 to 0.7 eV under the highest, and with nitrogen can put it further. Its conduction edge passes over up to as many empty levels that are spread over fewer than ten atoms.", "run_times": ["r²SCAN and HSE06 on the channel's crystal (4 atoms): 11 s on 16 vCPUs (Intel Xeon).", "melt, quench and vibrations of the glass with PET-MAD, 6 runs (118 atoms): 1,920 to 2,271 s each on 4 vCPUs (AMD EPYC).", "r²SCAN relaxation of the glass in the DFT code, 6 runs (118 atoms): 245 to 579 s each on 16 vCPUs (AMD EPYC, Intel Xeon).", "levels of the glass in the DFT code, once with HSE06 and twice with dielectric-dependent PBE0, 6 runs (118 atoms): 449 to 934 s each on 16 vCPUs (AMD EPYC, Intel Xeon).", "melt and quench of the insulator on the channel with PET-MAD, 10 runs (306 atoms): 1,355 to 2,861 s each on 16 vCPUs (AMD EPYC).", "r²SCAN relaxation of the stack in the DFT code, 10 runs (396 atoms): 473 to 1,225 s each on 16 vCPUs (AMD EPYC, Intel Xeon)."]}